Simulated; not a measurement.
{"formula": "C16H19BrFeO3", "space_group": "P2_1", "property": "spin–orbit splittings at the band edges", "method": {"name": "r²SCAN with spin–orbit coupling", "program": "dft", "known_error": "In our tests on 11 semiconductors with no atom heavier than tellurium, r²SCAN's split-off energies were typically 5% under the measured ones (in Carrier and Wei, arXiv:cond-mat/0403409), while its gaps are usually too narrow, and its spin splittings have had only one test against measurement (Sakano et al., arXiv:1205.3005)."}, "notes": ["The bands, and so the gap, were made self-consistent with spin–orbit coupling, with no atom moved.", "Coordinates of k are in the reciprocal axes of the conventional cell.", "The remaining notes are on the crystal's structure and ground state.", "In a crystal of molecules, the gap in r²SCAN+rVV10 was typically 35 to 45% narrower than by G₀W₀ in our tests."], "caution": "Some of these results are doubtful; see the notes after them.", "structure": {"cell": {"a": 9.029, "b": 8.546, "c": 9.646, "beta": 93.53}, "sites": [["Fe", "2a", 0.2436, -0.0038, 0.0924], ["H", "2a", 0.0334, 0.4964, 0.4686], ["H", "2a", 0.0553, 0.5623, 0.969], ["H", "2a", 0.0797, 0.8402, 0.3732], ["H", "2a", 0.1128, 0.979, 0.8212], ["H", "2a", 0.1188, 0.2109, 0.5124], ["H", "2a", 0.1494, 0.651, 0.5331], ["H", "2a", 0.1778, 0.2392, 0.2658], ["H", "2a", 0.2452, 0.3076, 0.0054], ["H", "2a", 0.2963, 0.7447, 0.9151], ["H", "2a", 0.2921, 0.4125, 0.4514], ["H", "2a", 0.3356, 0.4603, 0.6283], ["H", "2a", 0.3605, 0.0076, 0.3619], ["H", "2a", 0.3298, 0.7645, 0.6578], ["H", "2a", 0.3765, 0.1691, 0.7245], ["H", "2a", 0.4045, 0.1611, 0.544], ["H", "2a", 0.431, 0.9061, 0.7603], ["H", "2a", 0.4678, 0.8803, 0.5824], ["H", "2a", 0.4716, 0.1202, 0.9397], ["H", "2a", 0.4577, 0.4348, 0.8423], ["C", "2a", 0.0008, 0.3771, 0.7114], ["C", "2a", 0.0249, 0.9687, 0.0328], ["C", "2a", 0.067, 0.8763, 0.1521], ["C", "2a", 0.1141, 0.9244, 0.9224], ["C", "2a", 0.1168, 0.5303, 0.5512], ["C", "2a", 0.1832, 0.7751, 0.1128], ["C", "2a", 0.1954, 0.2575, 0.5955], ["C", "2a", 0.2129, 0.8034, 0.9714], ["C", "2a", 0.2477, 0.4189, 0.5541], ["C", "2a", 0.2687, 0.1897, 0.2126], ["C", "2a", 0.3037, 0.2254, 0.074], ["C", "2a", 0.3218, 0.1443, 0.6219], ["C", "2a", 0.3653, 0.0667, 0.2631], ["C", "2a", 0.3802, 0.8802, 0.6566], ["C", "2a", 0.4215, 0.1249, 0.0384], ["C", "2a", 0.46, 0.0268, 0.1549], ["O", "2a", 0.051, 0.5286, 0.6822], ["O", "2a", 0.1196, 0.268, 0.7214], ["O", "2a", 0.2673, 0.9891, 0.617], ["Br", "2a", 0.2744, 0.6194, 0.2282]], "relaxed_in": "r²SCAN+rVV10", "starting_structure": "a measured one from the Crystallography Open Database"}, "values": {"r²SCAN_gap_without_the_coupling_eV": 3.22, "r²SCAN_gap_with_the_coupling_eV": 3.18, "valence_top_at": "near k = (0.17, 0, 0)", "conduction_bottom_at": "near k = (0, 0.33, 0.33)", "valence_spin_splitting_meV": 6, "valence_spin_splitting_coefficient_α_eV_Å": "under 0.05", "conduction_spin_splitting_meV": 10}, "ground_state": {"method": "r²SCAN+rVV10", "program": "dft", "energy_above_hull_meV_per_atom": 242, "magnetic_order": "none"}, "notes_on_the_results": {"notes": ["Without the coupling, the valence edge at Γ has three levels within 52 meV. With it, the second pair of levels there lies 30 meV lower than the first, and the third 100 meV lower. The closest fit to one threefold level has a split-off energy of 78 meV. That doesn't count as a value, since without the coupling another level lies only 3.3 meV beyond them, and may be among those pairs.", "Without the coupling, the conduction edge isn't a threefold level that lies clear of the other bands, so it gets no split-off energy.", "Spins at the valence edge: the band's two branches lie 6.0 meV apart. The edge lies 0.116 Å⁻¹ from Γ, where time reversal makes them meet, and 1.1 meV higher than the band there. Near Γ they have no splitting that is linear in k, or one with a coefficient under 0.05 eV Å. The fit gives about 0.026, which is too small to be resolved here.", "Spins at the conduction edge: the band's two branches lie 9.6 meV apart. The edge lies 0.164 Å⁻¹ from the zone-boundary point k = (0, 0.5, 0.5), where time reversal makes them meet, and 12 meV lower than the band there. That is more than the splitting, so the edge has been moved by something else, and no linear coefficient describes it.", "The remaining notes are on the crystal's structure and ground state.", "Its volume ends 7% smaller than in the measured structure from which it began. The calculation leaves out thermal and zero-point expansion."]}, "run_times": {"this_property": ["r²SCAN single point, 2 runs (80 atoms): 24 s (3×3×3 k-mesh) and 27 s (54 k-points) on 16 vCPUs.", "r²SCAN single point with band energies, 2 runs (80 atoms, 3×3×3 k-mesh): 39 s (bands at 45 k-points) and 63 s (bands at 27 k-points) on 16 vCPUs.", "r²SCAN+SOC single point with band energies (80 atoms, 3×3×3 k-mesh, with a search for the band edges over many further k-points): 5.0 min on 16 vCPUs (Intel Xeon).", "Together these used 2.0 vCPU-hours."]}}